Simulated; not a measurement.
{"formula": "Ni3Sn2Se2", "space_group": "R-3m", "property": "optical response and colour of a metal", "method": {"name": "r²SCAN", "program": "dft", "known_error": "In our tests on 21 metals, its reflectance near 633 nm missed the measured one by 4 percentage points in the median, but by 19 to 28 in copper, TiN and AuAl₂, and in an earlier test by 38 in VN."}, "notes": ["The spectrum is that of independent particles, without local fields or spin–orbit coupling. The free electrons' damping isn't calculated, but taken as 0.1 eV. The transitions between bands are smeared by 0.1 eV, and their lifetimes, which would smooth peaks and dips, are left out.", "A reflectance is a flat surface's at normal incidence, and the colour is that of its mirror reflection in daylight. They and ε are means over polarisations. The film is free-standing and has that mean ε, and the sunlight is AM1.5G. The sphere is far smaller than the wavelength, and a value for a range is a mean over photon energy. The dip is the lowest clear local minimum from 390 to 750 nm, and its place is only rough.", "The lowest plasmon is taken as the first energy at which ε₁ rises through zero with an ε₂ under 2, or under 5 if that zero is sharp. The strongest peak of energy loss can lie far higher. Over 8 eV ε₁ often grazes zero, so the plasmon can be many eV wide, and another zero could have counted. Its energy hasn't been tested against measurement."], "structure": {"cell": {"a": 5.536, "c": 13.756}, "sites": [["Ni", "9d", 0.5, 0, 0.5], ["Sn", "3a", 0, 0, 0], ["Sn", "3b", 0, 0, 0.5], ["Se", "6c", 0, 0, 0.2848]], "relaxed_in": "r²SCAN", "starting_structure": "a calculated one from the Open Quantum Materials Database"}, "values": {"unscreened_plasma_energy_of_free_electrons_eV": 3.5, "least_unscreened_plasma_energy_over_polarisations_eV": 2.71, "polarisation_of_plasmon_and_onset": "across c", "lowest_plasmon_eV": 17.49, "interband_onset_eV": null, "reflectance_percent": {"450 nm": 45, "550 nm": 49, "633 nm": 50, "650 nm": 51}, "permittivity_at_633_nm": {"ε1": 1.4, "ε2": 17}, "dip_in_reflectance": {"wavelength_nm": 450, "reflectance_percent": 45}, "interband_ε2": {"0.5 eV": 47, "0.75 eV": 30, "1 eV": 22, "1.25 eV": 24, "1.5 eV": 23, "2 eV": 16, "3 eV": 17, "5 eV": 12}, "colour_CIELAB": {"L*": 75, "a*": 1, "b*": 3, "C*": 3}, "sunlight_absorbed_by_an_opaque_piece_percent": 47, "daylight_through_a_10_nm_film_percent": 29, "width_of_hyperbolic_range_eV": 0.0, "absorption_of_a_small_sphere_in_water_um2_per_um3": {"400 to 700 nm": 14, "700 to 1350 nm": 5.4}, "mean_interband_ε2_from_800_to_2500_nm": 27}, "ground_state": {"method": "r²SCAN", "program": "dft", "energy_above_hull_meV_per_atom": 67, "magnetic_order": "none"}, "notes_on_the_results": {"notes": ["The free electrons' plasma energy is 3.50 eV (3.8 across c and 2.7 along c). The plasmon is given for light polarised across c, where the crystal conducts best. That polarisation's ε₁ first rises through zero at 1.03 eV, but with an ε₂ of 27 that is too damped to count as a plasmon. The lowest zero that is sharp, or has little loss, is the plasmon at 17.49 eV.", "Up to 8 eV, the mean ε₂ of the transitions between bands has a local peak of 12 at 5.0 eV. For light polarised across c, the ε₂ of the transitions between bands is already over 1 at 0.3 eV, the lowest energy that is looked at, so no onset is given. A clear window, in which it stays under 1 just above the plasmon, is looked for only where the plasmon lies under 5 eV.", "At 633 nm, by axis, ε is −2.6 + 19i across c and 9.3 + 13i along c. Depending on the polarisation, it reflects 55% across c and 40% along c, a contrast of 15 points.", "The absorption of a small sphere of it in water has no strong, clear peak between 0.5 and 5 eV, but rises to 44 μm² per μm³ by 5 eV. The sphere's plasmon needs ε₁ near −3.5 and a small ε₂.", "From 2.94 eV to 4.07 eV, ε₁ is negative for one polarisation and positive for another, and that is the widest of several such stretches. But to count as hyperbolic it has to be larger in size than ε₂ in both, and no such range is 0.05 eV wide. Within that stretch it comes nearest at 3.33 eV, where ε is −3.0 + 12i across c and 4.6 + 18i along c."]}, "run_times": {"this_property": ["r²SCAN single point with independent-particle optics (7 atoms, 8×8×8 k-mesh, 111 bands, k·p interpolation between the k-points): 80 s on 4 vCPUs (AMD EPYC)."]}}